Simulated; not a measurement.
{"material": "GaN with Sc on 33.3% of the cation sites, with the dopants in quasi-random arrangement 3, stress-free", "series": ["GaN with 16 Sc on cation sites, in a cell of 48 formula units, stress-free: the dopants' arrangement changes", "GaN with n Sc on cation sites, in a cell of 48 formula units, with the dopants in quasi-random arrangement 3, stress-free: the number n changes"], "method": "Plane-wave PAW DFT in our DFT code, with static nuclei, in a neutral periodic cell of 48 formula units, Ga32Sc16N48. Structures were searched with the learned potential PET-MAD, which also proposed the steps, and relaxed on r²SCAN+rVV10's forces at the k-point (¼, ¼, ¼). Values in r²SCAN, PBEsol and LDA are each relaxed again in that functional, on its own lattice, and HSE06's are single points on the r²SCAN+rVV10 structures. Energies, gaps and charges are taken on four k-points that include Γ, after a search for lower electronic states, which also tries spin in the main method, and in the others if the gap is narrow. A gap is between the last filled and the first empty level there, a defect's included. The smooth cutoff is centred at 570 eV, or 510 eV in HSE06. The cell's size and c/a are free, and it keeps its hexagonal or cubic shape. The cations are in one fixed quasi-random arrangement. Coordinations are Hoppe's effective ones, with their weighted bond lengths. The layered structure is the wurtzite's own cell, relaxed with each column's mean buckling held at zero, so it needn't be a minimum. Rock salt and zinc blende have a quasi-random arrangement of their own. Two cells' levels are lined up by the mean electrostatic potential at their N atoms. There is no vibrational, surface or interface energy.", "known_errors": ["The checks against measurements give mean differences, for r²SCAN+rVV10 unless another method is named. Our marks were set beforehand. A value's is in brackets, and changes between compositions or stresses have to be within 50% of their size, with 80% going the right way.", "The lattice constant a, against AlScN and GaScN films: 0.8% off on 13 values (mark 1%); the changes are 31% off; 9 of 9 go the right way. This met our marks.", "The ratio c/a, against AlScN, AlBN, GaScN and ZnMgO films: 0.9% off on 20 values (mark 1.5%); the changes are 33% off; 12 of 12 go the right way. This met our marks.", "The HSE06 gap, against AlScN, AlBN, AlYN and ZnMgO films: 12% off on 13 values (mark 10%); the changes are 39% off; 7 of 8 go the right way. This missed our marks.", "The dopant's share past which rock salt is lower than wurtzite, against where it first appears in films: 33% off on 4 values (mark 25%). This missed our marks. It's 49% against 35 to 40% in AlScN, 37% against 58% in ZnMgO, and 19% against 30% in AlCrN.", "Other dopants weren't checked, nor the effects of vacancies or strain.", "VASP's r²SCAN+rVV10 differs by 1% on 7 energies (of 339 meV per formula unit on average).", "In undoped crystals, on 33 energies (of 350 meV per formula unit on average), the differences from the RPA are 3% for r²SCAN+rVV10, 5% for r²SCAN, 9% for PBEsol, 6% for LDA and 4% for HSE06.", "A doped cell's stress-free phases are searched twice, the second time harder. So a lower form may remain.", "Another quasi-random arrangement of the dopants changed 36 energies between phases by 5% on average, and 27 meV per formula unit at most."], "energy_over_the_wurtzite_phase_meV_per_formula_unit": {"layered hexagonal (held flat)": {"r²SCAN+rVV10": 203.2, "r²SCAN": 214.8, "PBEsol": 185.2, "LDA": 184.9, "HSE06": 212.4, "methods_agree_on_the_sign": "yes"}, "rock salt": {"r²SCAN+rVV10": 358.3, "r²SCAN": 414.5, "PBEsol": 336.4, "LDA": 327.5, "HSE06": 420.2, "methods_agree_on_the_sign": "yes"}, "zinc blende": {"r²SCAN+rVV10": 61.0, "r²SCAN": 60.2, "PBEsol": 56.1, "LDA": 57.1, "HSE06": 65.1, "methods_agree_on_the_sign": "yes"}}, "lowest_of_these": {"r²SCAN+rVV10": "wurtzite", "r²SCAN": "wurtzite", "PBEsol": "wurtzite", "LDA": "wurtzite", "HSE06": "wurtzite"}, "changes": {"from": "GaN with Sc on 33.3% of the cation sites, stress-free", "the wurtzite phase's own energy, in meV per formula unit": {"r²SCAN+rVV10": -0.4, "r²SCAN": -0.3, "PBEsol": -0.8, "LDA": -1.1, "HSE06": -0.3, "methods_agree_on_the_sign": "too close to tell"}, "the layered hexagonal (held flat) phase's energy over the wurtzite phase's, in meV per formula unit": {"r²SCAN+rVV10": 3.5, "r²SCAN": 3.4, "PBEsol": 3.7, "LDA": 4.1, "HSE06": 3.4, "methods_agree_on_the_sign": "yes"}, "the rock salt phase's energy over the wurtzite phase's, in meV per formula unit": {"r²SCAN+rVV10": 5.5, "r²SCAN": 5.3, "PBEsol": 5.9, "LDA": 6.5, "HSE06": 4.8, "methods_agree_on_the_sign": "yes"}, "the zinc blende phase's energy over the wurtzite phase's, in meV per formula unit": {"r²SCAN+rVV10": 3.1, "r²SCAN": 2.9, "PBEsol": 3.3, "LDA": 3.7, "HSE06": 2.7, "methods_agree_on_the_sign": "yes"}, "the wurtzite phase's gap, in eV": {"r²SCAN+rVV10": -0.11, "r²SCAN": -0.11, "PBEsol": -0.11, "LDA": -0.1, "HSE06": -0.11, "methods_agree_on_the_sign": "yes"}, "the wurtzite phase's last filled and first empty levels, in eV": {"HSE06": [0.02, -0.09]}}, "phases": {"wurtzite": {"search": "PET-MAD relaxed 51 starts, of which 51 kept this phase, and r²SCAN+rVV10 refined 2.", "r²SCAN+rVV10": {"a_A": 3.3, "c_A": 5.187, "c_over_a": 1.572, "mean_u": 0.3867, "least_and_most_buckling_of_a_column_A": [0.46, 0.65], "volume_per_cation_site_A3": 24.45, "by_element": {"Ga": {"coordination": 4.0, "bond_A": 1.96, "bader_charge_e": 1.64}, "Sc": {"coordination": 4.0, "bond_A": 2.076, "bader_charge_e": 1.89}, "N": {"coordination": 3.9, "bond_A": 1.991, "bader_charge_e": -1.73}}}, "r²SCAN": {"a_A": 3.305, "c_A": 5.204}, "PBEsol": {"a_A": 3.3, "c_A": 5.187}, "LDA": {"a_A": 3.27, "c_A": 5.137}, "gap_eV": {"r²SCAN+rVV10": 2.82, "r²SCAN": 2.83, "PBEsol": 2.38, "LDA": 2.58, "HSE06": 3.63}}, "layered hexagonal (held flat)": {"r²SCAN+rVV10": {"a_A": 3.454, "c_A": 4.532, "c_over_a": 1.312, "mean_u": 0.5, "least_and_most_buckling_of_a_column_A": [0.0, 0.0], "volume_per_cation_site_A3": 23.41, "by_element": {"Ga": {"coordination": 4.1, "bond_A": 2.003, "bader_charge_e": 1.68}, "Sc": {"coordination": 4.7, "bond_A": 2.122, "bader_charge_e": 1.9}, "N": {"coordination": 4.2, "bond_A": 2.04, "bader_charge_e": -1.75}}}, "r²SCAN": {"a_A": 3.458, "c_A": 4.553}, "PBEsol": {"a_A": 3.456, "c_A": 4.527}, "LDA": {"a_A": 3.427, "c_A": 4.479}, "gap_eV": {"r²SCAN+rVV10": 2.06, "r²SCAN": 2.05, "PBEsol": 1.63, "LDA": 1.82, "HSE06": 2.81}, "last_filled_and_first_empty_levels'_shifts_from_the_wurtzite_phase_eV": {"HSE06": [0.83, 0.01]}}, "rock salt": {"search": "PET-MAD relaxed 51 starts, of which 51 kept this phase, and r²SCAN+rVV10 refined 2.", "r²SCAN+rVV10": {"a_A": 4.315, "volume_per_cation_site_A3": 20.09, "by_element": {"Ga": {"coordination": 5.9, "bond_A": 2.135, "bader_charge_e": 1.7}, "Sc": {"coordination": 5.9, "bond_A": 2.192, "bader_charge_e": 1.92}, "N": {"coordination": 5.9, "bond_A": 2.152, "bader_charge_e": -1.77}}}, "r²SCAN": {"a_A": 4.324}, "PBEsol": {"a_A": 4.315}, "LDA": {"a_A": 4.277}, "gap_eV": {"r²SCAN+rVV10": 2.1, "r²SCAN": 2.07, "PBEsol": 1.57, "LDA": 1.64, "HSE06": 2.82}, "last_filled_and_first_empty_levels'_shifts_from_the_wurtzite_phase_eV": {"HSE06": [0.64, -0.17]}}, "zinc blende": {"search": "PET-MAD relaxed 51 starts, of which 51 kept this phase, and r²SCAN+rVV10 refined 2.", "r²SCAN+rVV10": {"a_A": 4.615, "volume_per_cation_site_A3": 24.57, "by_element": {"Ga": {"coordination": 4.0, "bond_A": 1.963, "bader_charge_e": 1.62}, "Sc": {"coordination": 4.0, "bond_A": 2.073, "bader_charge_e": 1.88}, "N": {"coordination": 3.9, "bond_A": 1.993, "bader_charge_e": -1.71}}}, "r²SCAN": {"a_A": 4.624}, "PBEsol": {"a_A": 4.615}, "LDA": {"a_A": 4.573}, "gap_eV": {"r²SCAN+rVV10": 2.92, "r²SCAN": 2.92, "PBEsol": 2.47, "LDA": 2.66, "HSE06": 3.74}, "last_filled_and_first_empty_levels'_shifts_from_the_wurtzite_phase_eV": {"HSE06": [-0.2, -0.09]}}}, "r²SCAN+rVV10_structure_of_the_wurtzite_phase": {"cell_A": [[9.899, 0.0, 0.0], [0.0, 11.431, 0.0], [0.0, 0.0, 10.373]], "fractional_positions": {"Ga": "0.0000 0.0051 0.0007; 0.1646 0.2476 0.0021; 0.9993 0.1655 0.2514; 0.1656 0.4067 0.2545; 0.9985 0.0050 0.5009; 0.1656 0.2483 0.5005; 0.0002 0.1633 0.7514; 0.0044 0.4911 0.0014; 0.9989 0.4961 0.5012; 0.9899 0.6638 0.7582; 0.1669 0.9245 0.7570; 0.3334 0.0090 0.0035; 0.4961 0.2486 0.9985; 0.3333 0.1697 0.2498; 0.4981 0.2521 0.5052; 0.3327 0.1646 0.7536; 0.4968 0.4141 0.7561; 0.3261 0.4894 0.0018; 0.5056 0.9206 0.2522; 0.3335 0.4959 0.5016; 0.3402 0.6630 0.7567; 0.4971 0.9201 0.7519; 0.8381 0.2473 0.9991; 0.6701 0.0075 0.5079; 0.8370 0.2480 0.5049; 0.6670 0.1713 0.7508; 0.8368 0.4131 0.7556; 0.8360 0.7535 0.0047; 0.6671 0.6707 0.2493; 0.8297 0.9222 0.2506; 0.6697 0.6727 0.7549; 0.8384 0.9160 0.7513", "Sc": "0.1660 0.4138 0.7426; 0.1644 0.7499 0.9761; 0.0009 0.6626 0.2394; 0.1633 0.9207 0.2403; 0.1635 0.7468 0.5132; 0.4977 0.4153 0.2449; 0.3319 0.0065 0.4949; 0.5003 0.7549 0.0001; 0.3290 0.6620 0.2443; 0.5010 0.7515 0.4957; 0.6704 0.0016 0.9874; 0.6662 0.1616 0.2510; 0.8357 0.4139 0.2449; 0.6686 0.5019 0.9825; 0.6689 0.4959 0.5104; 0.8356 0.7549 0.4929", "N": "0.9876 0.0062 0.1878; 0.1650 0.2435 0.1921; 0.0010 0.1679 0.4414; 0.1655 0.4136 0.4482; 0.0000 0.9996 0.6909; 0.1663 0.2374 0.6886; 0.0006 0.1664 0.9394; 0.1647 0.4098 0.9416; 0.0114 0.4890 0.1879; 0.1661 0.7523 0.1780; 0.0015 0.6566 0.4406; 0.1567 0.9172 0.4421; 0.9901 0.5042 0.6909; 0.1654 0.7502 0.7223; 0.9871 0.6550 0.9477; 0.1680 0.9329 0.9465; 0.3438 0.0062 0.1947; 0.4946 0.2441 0.1853; 0.3333 0.1796 0.4380; 0.4953 0.4132 0.4468; 0.3332 0.0006 0.6958; 0.4978 0.2495 0.6948; 0.3306 0.1698 0.9417; 0.4884 0.4101 0.9441; 0.3203 0.4889 0.1887; 0.5034 0.7557 0.2030; 0.3293 0.6584 0.4455; 0.5111 0.9268 0.4416; 0.3425 0.5031 0.6906; 0.5010 0.7526 0.7014; 0.3383 0.6512 0.9454; 0.4885 0.9262 0.9382; 0.6667 0.9925 0.1863; 0.8394 0.2425 0.1863; 0.6665 0.1717 0.4541; 0.8406 0.4090 0.4464; 0.6687 0.0015 0.7004; 0.8360 0.2490 0.6941; 0.6672 0.1788 0.9392; 0.8453 0.4083 0.9437; 0.6672 0.5103 0.1857; 0.8272 0.7582 0.1952; 0.6691 0.6629 0.4384; 0.8323 0.9327 0.4402; 0.6670 0.4997 0.7168; 0.8339 0.7521 0.6945; 0.6760 0.6793 0.9406; 0.8493 0.9126 0.9379"}}, "run_times": ["one phase's search with PET-MAD, and its r²SCAN+rVV10 relaxations in our DFT code, 6 runs (96 atoms): 112 to 583 s each on 8 vCPUs (AMD EPYC, Intel Xeon).", "one route's r²SCAN+rVV10 relaxations and elastic bands in our DFT code, with starts and steps from PET-MAD (96 atoms): 2,698 s on 8 vCPUs (Intel Xeon).", "r²SCAN+rVV10 single points in our DFT code, with a search for lower electronic states and Bader charges (96 atoms): 1,356 s on 8 vCPUs (Intel Xeon).", "the phases, bands and saddle relaxed again in r²SCAN, in our DFT code, with steps from PET-MAD (96 atoms): 571 s on 8 vCPUs (AMD EPYC).", "r²SCAN single points in our DFT code, with a search for lower electronic states (96 atoms): 550 s on 8 vCPUs (Intel Xeon).", "the phases, bands and saddle relaxed again in PBEsol, in our DFT code, with steps from PET-MAD (96 atoms): 374 s on 8 vCPUs (Intel Xeon).", "PBEsol single points in our DFT code, with a search for lower electronic states (96 atoms): 197 s on 8 vCPUs (Intel Xeon).", "the phases, bands and saddle relaxed again in LDA, in our DFT code, with steps from PET-MAD (96 atoms): 558 s on 8 vCPUs (Intel Xeon).", "LDA single points in our DFT code, with a search for lower electronic states (96 atoms): 113 s on 8 vCPUs (AMD EPYC).", "HSE06 single points in our DFT code, with a search for lower electronic states (96 atoms): 2,347 s on 16 vCPUs (Intel Xeon)."]}